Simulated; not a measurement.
{"formula": "SiOF2", "space_group": "Pbcm", "property": "orbital make-up of the electronic states", "method": {"name": "r²SCAN+rVV10, with Löwdin's projections of the states", "program": "our DFT code", "known_error": "In our tests on 61 crystals, our DFT code and VASP agreed within 0.05 eV on a centre and 1 point on a share nine times in ten, but another choice of orbitals often changes a share by 10 to 60% of itself, and typically moves a centre by 0.1 eV, or by 0.3 for an early metal's d and 0.7 for a metal's p."}, "notes": ["Our DFT code projects the states on free atoms' orbitals, made orthogonal by Löwdin's method, and our own script averages over energy, so counts and shares are approximate.", "A shell's centre is the mean energy of the middle 80% of its filled states, over all its element's atoms, and its marks are the means around their 10% and 90% points. Its count includes its share of the bonds, so a formally empty shell has one too.", "What a shell has below the lowest energy that is counted, as in the 2s bands of N, O and F, is left out, so its count can be short.", "Energies are from the valence-band top, and states are counted down to −12 eV. A shell may have gaps between its marks, so its centre is a mean and needn't be a level. Weight in a distant band can pull a mark far out, and the centre too.", "The shares of the highest filled and the lowest empty state are means over any states that are degenerate with them. Those within 0.3 eV can differ, since a flatter band nearby can outweigh that state.", "The remaining notes are on the crystal's structure and ground state.", "The gap of a halide in r²SCAN+rVV10 is typically 25 to 35% too narrow, by our tests."], "caution": "Some of these results are doubtful; see the notes after them.", "values": {"filled_shells": {"Si 3p": {"electrons_per_atom": 0.8, "centre_eV": -4.24, "lower_mark_eV": -6.2, "upper_mark_eV": -1.7}, "O 2p": {"electrons_per_atom": 5.2, "centre_eV": -2.37, "lower_mark_eV": -6.8, "upper_mark_eV": -0.4}, "F 2p": {"electrons_per_atom": 5.6, "centre_eV": -3.04, "lower_mark_eV": -5.0, "upper_mark_eV": -1.5}}, "shares_within_0.3_eV_of_the_valence_band_top_percent": {"O 2p": 85, "F 2p": 13, "Si 3p": 1, "the rest": 1}, "shares_within_0.3_eV_of_the_conduction_band_bottom_percent": {"F 2p": 5, "Si 3p": 5, "O 2p": 1, "the rest": 89}, "shares_of_the_highest_filled_state_percent": {"O 2p": 84, "F 2p": 15, "Si 3p": 1, "the rest": 1}, "shares_of_the_lowest_empty_state_percent": {"F 2p": 5, "O 2p": 1, "the rest": 94}}, "structure": {"cell": {"a": 7.021, "b": 5.553, "c": 5.321}, "sites": [["Si", "4d", 0.2318, 0.1085, 0.25], ["O", "4c", 0.2895, 0.25, 0], ["F", "4d", 0.0097, 0.0616, 0.25], ["F", "4d", 0.3325, 0.8566, 0.25]], "relaxed_in": "r²SCAN+rVV10", "starting_structure": "a calculated one from the Open Quantum Materials Database"}, "ground_state": {"method": "r²SCAN+rVV10", "program": "our DFT code", "energy_above_hull_meV_per_atom": 11, "magnetic_order": "none"}, "notes_on_the_results": {"notes": ["The rest of the states lies in shells that aren't named, such as most elements' outer s, or in no orbital, as between the atoms. At the conduction-band bottom it is so large that the named shells are a poor description.", "The remaining notes are on the crystal's structure and ground state.", "The crystal lies 11 meV per atom above another structure of this formula, one from our own calculations in space group P2_12_12_1."]}, "run_times": {"this_property": ["Our DFT code, r²SCAN+rVV10 single point with density of states (16 atoms, 100 k-points, 880-point k-mesh for the density of states): 24 s on 16 vCPUs (Intel Xeon)."]}}